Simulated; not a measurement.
{"formula": "Tl5SbSe6", "space_group": "C2/m", "property": "Bader charges", "method": {"name": "r²SCAN+rVV10, with Bader's analysis of the density", "program": "our DFT code", "known_error": "In our tests on over 100 crystals, our DFT code's and VASP's mean charges of an element differed by 0.01 e in the median, and by about 0.3 e at most, in perchlorates, where our DFT code's match a calculation with all the electrons."}, "notes": ["Sites are numbered by element in the order of the structure's list, and are given only where an element's atoms differ by 0.05 e or more.", "A Bader charge is not an oxidation state: in a salt it's usually smaller, and in an alloy it also counts how the atoms share the space.", "Our own script averages the atoms' charges, and gives any maximum of the density on a bond between two like atoms of a non-metal or metalloid to those atoms.", "Electrons between the atoms, as in an electride, count as an atom's unless the density has a maximum there.", "The values leave out spin–orbit coupling."], "values": {"mean_charges_e": {"Tl": 0.64, "Sb": 1.03, "Se": -0.7}, "charges_of_unlike_sites_e": {"Tl1": 0.54, "Tl2": 0.55, "Tl3": 0.78}, "mean_basin_volumes_Å3": {"Tl": 26.1, "Sb": 22.4, "Se": 29.6}}, "structure": {"cell": {"a": 7.19, "b": 12.465, "c": 7.76, "beta": 108.12}, "sites": [["Tl", "2a", 0, 0, 0], ["Tl", "4g", 0, 0.3327, 0], ["Tl", "4h", 0, 0.1664, 0.5], ["Sb", "2d", 0, 0.5, 0.5], ["Se", "4i", 0.2423, 0, 0.7194], ["Se", "8j", 0.2386, 0.3343, 0.7191]], "relaxed_in": "r²SCAN+rVV10", "starting_structure": "a calculated one from the Alexandria database"}, "ground_state": {"method": "r²SCAN+rVV10", "program": "our DFT code", "energy_above_hull_meV_per_atom": 30, "magnetic_order": "none"}, "run_times": {"this_property": ["Our DFT code, r²SCAN+rVV10 single point with Bader charges (12 atoms, 294 k-points): 30 s on 16 vCPUs (Intel Xeon)."]}}